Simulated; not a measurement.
{"formula": "In3GaAs4", "space_group": "P-43m", "property": "point defect", "of": {"defect": "C on As's site"}, "method": {"name": "r²SCAN+rVV10 supercell at one k-point, searched from several starting structures in PBEsol, corrected for its size, and set against HSE06's band edges", "program": "VASP 6.6.1, with our DFT code for the band edges and the permittivity, and pydefect 0.10.1 for the correction", "known_error": "Twenty-four acceptors' levels were 0.26 eV from measured ones on average, and mostly too deep; formation energies were 0.5 eV off for Schottky and Frenkel pairs, nearly all in halides, and a like calculation of neutral oxygen vacancies was 0.8 eV off."}, "notes": ["Only the nearest neighbours are listed, so longer bonds may be left out."], "caution": "Some of these results are doubtful; see the notes after them.", "values": {"host_band_gap_eV": 0.58, "stable_charges": [0, -1], "transition_levels": [{"charges": "0/-1", "above_valence_band_eV": 0.03, "below_conduction_band_eV": 0.55, "kind": "shallow acceptor"}], "formation_energy_with_fermi_level_at_valence_band_top_eV": {"0": 2.67, "-1": 2.69}, "formation_energy_with_fermi_level_in_mid_gap_eV": 2.4, "growth_for_these_energies": {"favours_the_defect": "most", "chemical_potentials_from_elements_at_0_K_eV": {"C": 0.0, "As": -0.72}, "in_equilibrium_with": ["the phases into which the crystal would decompose, in its place", "elemental C", "elemental In", "solid GaAs from the Materials Project"]}}, "structure": {"cell": {"a": 5.973}, "sites": [["In", "3c", 0, 0.5, 0.5], ["Ga", "1a", 0, 0, 0], ["As", "4e", 0.2395, 0.2395, 0.2395]], "relaxed_in": "r²SCAN+rVV10", "starting_structure": "an ordered model of a disordered alloy, made by putting other elements into a structure from the Materials Project or the Crystallography Open Database and relaxing it with the learned potential PET-OMat"}, "ground_state": {"method": "r²SCAN+rVV10", "program": "our DFT code", "energy_above_hull_meV_per_atom": 15, "magnetic_order": "none"}, "notes_on_the_results": {"notes": ["Charges from +1 to −1 were calculated, in a supercell of 48 atoms whose images lie 10.3 Å apart. There, at one mean-value k-point, away from Γ, VASP relaxed eight defect structures with PBEsol, and then, with r²SCAN+rVV10, the best at each charge that the defect held. A relaxation stops, often at its first step in the second functional, once it is predicted to gain under 4 meV more in the first or 8 meV in the second, and that gain is counted. One that runs out of steps may have up to 50 meV left. The size correction (after Kumagai and Oba) uses a static permittivity of 14.5, from our DFT code's perturbation theory with r²SCAN. That functional gives this crystal a direct gap of only 0.28 eV, so the permittivity is a rough one, from a coarse k-mesh that avoids the points of high symmetry.", "Aligned by the mean electrostatic potential, HSE06's valence-band top lies 0.14 eV below r²SCAN+rVV10's, and its conduction-band bottom 0.18 eV above r²SCAN+rVV10's, whose gap is 0.26 eV with the supercell's settings. Unless it is said below, a deep level stays put while those edges move, so its depth changes by that edge's shift.", "The level (0/−1) is shallow: no deeper state of its hole was found by a search that began in PBEsol, and a hydrogen-like model with a calculated band mass of 0.42 free-electron masses binds it by roughly 0.027 eV.", "At a charge of −1, it has 1 Ga at 2.04 Å and 3 In at 2.24 Å, where As had 1 Ga at 2.48 Å and 3 In at 2.62 Å.", "These energies put the crystal 15 meV per atom above its competing phases of other formulas, which is within the functional's error, so it is taken as level with them, which narrows the chemical potentials' range or fixes them.", "With the Fermi level at the valence-band top, the formation energy is 4.61 eV at a charge of +1. By these runs that charge is never stable, and in a larger cell the defect may not keep it.", "The remaining notes are on the crystal's structure and ground state.", "In r²SCAN+rVV10, a gap as narrow as this crystal's is often half the real one, or less."]}, "run_times": {"this_property": ["Our DFT code, r²SCAN single point, 2 runs (8 atoms): 9 s (54 k-points) and 15 s (256 k-points) on 4 vCPUs (Intel Xeon).", "Our DFT code, r²SCAN single point with band energies, 4 runs (8 atoms): from 9 s (5×5×5 k-mesh, bands at 4 k-points) to 16 s (108 k-points, bands at 51 k-points) on 4 vCPUs, summing to 47 s.", "Our DFT code, HSE06 single point with band energies, 2 runs (8 atoms, 5×5×5 k-mesh): 37 s (bands at 1 k-point) and 44 s (bands at 3 k-points) on 16 vCPUs (AMD EPYC).", "Our DFT code, r²SCAN DFPT permittivity and Born charges with their ground state (8 atoms, 54 k-points): 3.3 min on 4 vCPUs (Intel Xeon).", "Our DFT code, r²SCAN DFPT Γ-point phonons with their ground state (8 atoms, 54 k-points): 17 min on 4 vCPUs (Intel Xeon).", "pydefect, finite-size charge corrections, 7 runs: 2 s each on 4 vCPUs (Intel Xeon), summing to 14 s.", "Its runs, timed or not, include those on the perfect crystal, and any on an element, but not those behind its hull of competing phases."]}}